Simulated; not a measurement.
{"material": "amorphous SiO₂/largely crystalline HfO₂ with an oxide layer of 50% B and 50% Lu", "family": "dipole layers between amorphous silica and largely crystalline hafnia", "design": {"dopant": "B", "codopant": "Lu", "share": 50}, "added_cations_1e14_per_cm2": {"B": 3.63, "Lu": 3.63}, "method": "Learned potentials made this structure. NEP89 quenched the two films, and PET-MAD relaxed them, and then, with every mass set to 25 u, melted the middle of the stack at 5000 K, held it at 3200 K for 4.5 ps, cooled it to 1400 K in 9 ps and then to 100 K, and relaxed it. r²SCAN at 500 eV (PAW, Γ point, dipole correction) then relaxed it for up to 12 steps, towards 0.12 eV/Å. Atoms tagged 0 stayed where the potentials put them, and those tagged 2 moved as one body. The undoped stacks' and crystalline oxides' values were calculated beforehand in the DFT code, with the same PAW files. A threshold shift is the vacuum step of a blank, which is the same stack with a layer of HfO₂, less this stack's.", "check_against_measurements": "This method missed its check: for six elements, differences between mean shifts were 0.32 V off, where 0.25 was allowed and predicting no change gives 0.44. That supports a large change's direction, and not its size. The other quantities are unchecked. No measured shift was compared for B. No measured shift was compared for Lu.", "limits": "There is no silicon channel, gate metal or fixed charge, and the layer was put at the interface by hand. The potentials have no explicit long-range electrostatics. PET-MAD's energies favour large dipoles more than r²SCAN's do, so it probably exaggerates differences between layers. The slab's free faces can set its gap. The melt's height is fixed by an assumed volume for each oxide, which the added thickness mostly repeats.", "note": "This is one small glass. Its step scatters from glass to glass by 0.6 to 1.2 V, depending on the layer, so only the mean of many is a prediction. A state's shares are as the DFT code divides it among the atoms, and another division would give other shares.", "zero_of_the_shifts": "The blank only adds HfO₂ to HfO₂, which should shift nothing, yet its vacuum step lies 0.26 ± 0.05 V from that of the stack with no layer, for an unknown cause. So the zero of these shifts is unsure by about that much, and those from the blank were mostly more negative than the measured ones. This layer's mean shift is negative from the blank and positive from the stack with no layer, so the calculation doesn't show which way it moves a threshold.", "threshold_shift_of_all_cells_V": {"mean": -0.141, "standard_error": 0.079, "cells": 125, "mean_from_the_stack_with_no_layer": 0.133}, "r2SCAN": {"vacuum_step_hafnia_less_silica_eV": 1.161, "slab_gap_eV": 2.574, "highest_filled_state_shares": {"O": 0.96, "Si": 0.0, "Hf": 0.04, "B": 0.0, "Lu": 0.0}, "lowest_empty_state_shares": {"O": 0.6, "Si": 0.37, "Hf": 0.0, "B": 0.0, "Lu": 0.01}, "threshold_shift_V": -1.895, "largest_force_left_eV_per_angstrom": 0.414, "dopants": {"B": {"effective_coordination_number": 2.98, "oxygen_bond_angstrom": 1.375, "share_of_its_oxygens_on_Si": 0.17, "share_of_its_oxygens_on_Hf": 0.83}, "Lu": {"effective_coordination_number": 5.37, "oxygen_bond_angstrom": 2.195, "share_of_its_oxygens_on_Si": 0.37, "share_of_its_oxygens_on_Hf": 0.63}}, "Si_O_Si_bridges": 42, "oxygens_on_one_Si": 11, "O_O_bonds": 0}, "structure_from_the_learned_potentials": {"cell_angstrom": [10.5, 10.5, 29.0], "elements": "O O Si O O O O O O O Si O O O Si Si O O Si Si O O Si Si O O Si O Si Si O Si Si Si Si Si O Si Si O Si O Si O O O O O Si O O O O O O Si O O O O O O O Si O O Si O O O O O O Hf Hf Hf O O O Hf O O O O O Hf O O O Hf Hf Hf O O O Hf O O O O O Hf O O O O O O O Hf O O O O Hf O Hf O O Hf Hf O O O Hf O O O O O Hf O Hf Hf Hf Hf O Hf O O O Hf O Hf B O O O B O B O O O B O O O Lu Lu Lu O O Lu", "tags": "10100010110100101111011010000011100011111111101011110000100000100001011122112221211122111112122221211212212122121111121221112222222111121112222111111111111111111111", "positions_angstrom": [[8.68, 8.611, 10.201], [10.096, 2.97, 6.162], [0.929, 10.29, 11.383], [10.276, 7.886, 8.286], [8.275, 9.634, 7.642], [0.673, 5.413, 7.404], [8.408, 5.104, 10.337], [6.567, 9.819, 5.497], [0.474, 5.955, 9.716], [0.234, 9.106, 12.282], [7.968, 6.648, 6.511], [5.22, 3.176, 15.226], [10.433, 0.871, 7.707], [6.603, 4.826, 8.504], [5.781, 4.544, 12.856], [10.237, 1.318, 6.152], [7.048, 1.251, 12.168], [7.956, 1.553, 14.701], [0.213, 2.587, 12.055], [2.781, 4.084, 12.214], [8.426, 7.992, 5.656], [2.027, 1.709, 9.429], [7.892, 2.209, 13.253], [3.906, 7.888, 8.062], [2.364, 5.523, 12.718], [9.047, 0.356, 5.528], [1.273, 0.52, 8.538], [5.052, 3.951, 6.682], [8.095, 9.594, 6.03], [8.754, 8.41, 8.594], [6.832, 2.77, 10.104], [5.213, 9.218, 10.606], [3.385, 2.393, 9.987], [2.573, 0.771, 5.998], [4.541, 2.48, 7.133], [5.128, 10.182, 6.163], [2.281, 7.378, 16.315], [2.594, 1.438, 16.386], [7.762, 7.85, 11.246], [5.913, 5.638, 14.06], [6.931, 4.415, 10.04], [6.26, 7.929, 10.802], [6.174, 1.443, 10.789], [4.511, 1.747, 11.104], [1.716, 2.897, 12.675], [2.347, 10.496, 7.434], [6.094, 0.018, 9.982], [4.578, 6.407, 7.913], [9.937, 4.674, 9.867], [0.072, 3.777, 11.004], [6.004, 5.002, 11.273], [9.45, 2.67, 13.056], [7.896, 7.128, 8.081], [5.435, 1.147, 6.844], [3.135, 2.264, 6.337], [9.962, 4.317, 7.125], [4.776, 9.669, 12.043], [4.354, 2.448, 8.739], [2.32, 7.533, 7.823], [6.473, 6.124, 6.154], [8.878, 5.3, 6.401], [1.109, 0.936, 5.317], [4.147, 8.589, 9.531], [0.96, 6.769, 8.298], [9.624, 3.639, 8.572], [4.681, 8.892, 7.048], [5.628, 5.337, 7.305], [2.996, 3.83, 10.613], [3.78, 10.468, 5.239], [0.009, 1.138, 11.4], [2.778, 10.379, 15.902], [0.988, 9.947, 9.758], [5.655, 5.639, 21.751], [6.909, 2.137, 23.332], [0.133, 5.651, 19.51], [7.954, 0.288, 18.696], [8.378, 5.641, 21.937], [5.655, 2.138, 21.75], [5.617, 0.388, 23.707], [2.777, 7.237, 18.335], [5.616, 7.394, 23.706], [4.655, 5.846, 17.709], [4.501, 3.822, 20.011], [9.85, 6.065, 15.619], [0.363, 3.89, 23.699], [9.494, 7.39, 22.225], [2.067, 5.623, 19.263], [3.944, 7.85, 14.27], [8.63, 8.091, 16.026], [5.014, 2.017, 19.142], [2.614, 6.519, 14.465], [6.912, 9.136, 23.332], [9.523, 0.132, 19.955], [3.13, 2.14, 21.946], [5.658, 9.134, 21.749], [9.492, 3.889, 22.224], [0.363, 0.389, 23.699], [7.179, 5.217, 19.14], [8.379, 9.138, 21.938], [7.129, 1.957, 19.578], [6.143, 3.325, 17.572], [4.242, 7.392, 22.237], [4.385, 8.58, 17.685], [8.059, 7.388, 23.755], [2.804, 3.89, 23.759], [4.442, 7.359, 19.999], [5.616, 3.892, 23.707], [0.506, 7.254, 18.065], [8.057, 3.89, 23.751], [1.654, 9.138, 23.332], [9.583, 3.958, 20.051], [0.362, 7.389, 23.699], [4.295, 3.778, 12.861], [8.57, 1.914, 17.44], [5.37, 5.54, 19.641], [5.162, 0.221, 14.87], [0.216, 9.015, 19.476], [0.406, 5.634, 21.743], [7.137, 9.043, 19.223], [1.656, 5.637, 23.331], [6.911, 5.64, 23.332], [5.836, 0.446, 18.025], [4.34, 0.41, 20.113], [2.156, 8.836, 19.314], [9.493, 0.39, 22.226], [3.127, 9.142, 21.946], [2.803, 0.39, 23.761], [3.128, 5.641, 21.945], [0.402, 2.137, 21.744], [8.059, 0.388, 23.754], [4.244, 0.39, 22.238], [10.275, 9.662, 17.479], [4.359, 9.109, 15.752], [0.196, 8.034, 16.229], [5.227, 9.236, 19.425], [4.244, 3.892, 22.235], [3.636, 1.919, 17.55], [5.667, 4.834, 16.35], [6.418, 8.321, 15.603], [0.404, 9.135, 21.744], [8.376, 2.139, 21.938], [1.656, 2.139, 23.331], [2.802, 7.39, 23.76], [8.15, 3.515, 18.723], [3.86, 3.422, 15.101], [9.547, 4.855, 17.689], [3.52, 4.75, 15.344], [10.45, 9.665, 14.657], [9.101, 5.375, 16.524], [7.038, 3.574, 13.144], [0.382, 8.867, 13.63], [7.738, 10.179, 16.572], [3.062, 2.313, 14.967], [0.913, 7.666, 14.108], [7.544, 8.916, 16.131], [9.747, 7.362, 20.141], [8.267, 7.322, 12.596], [1.048, 1.776, 16.538], [6.347, 1.465, 16.147], [3.932, 0.747, 13.138], [7.753, 6.764, 14.579], [7.709, 5.235, 16.171], [2.276, 0.134, 12.134], [9.808, 0.815, 16.021]]}, "structure_after_r2SCAN": {"cell_angstrom": [10.5, 10.5, 29.0], "elements": "O O Si O O O O O O O Si O O O Si Si O O Si Si O O Si Si O O Si O Si Si O Si Si Si Si Si O Si Si O Si O Si O O O O O Si O O O O O O Si O O O O O O O Si O O Si O O O O O O Hf Hf Hf O O O Hf O O O O O Hf O O O Hf Hf Hf O O O Hf O O O O O Hf O O O O O O O Hf O O O O Hf O Hf O O Hf Hf O O O Hf O O O O O Hf O Hf Hf Hf Hf O Hf O O O Hf O Hf B O O O B O B O O O B O O O Lu Lu Lu O O Lu", "tags": "10100010110100101111011010000011100011111111101011110000100000100001011122112221211122111112122221211212212122121111121221112222222111121112222111111111111111111111", "positions_angstrom": [[8.641, 8.587, 10.201], [10.096, 2.97, 6.162], [0.808, 10.262, 11.376], [10.276, 7.886, 8.286], [8.275, 9.634, 7.642], [0.673, 5.413, 7.404], [8.337, 5.046, 10.35], [6.567, 9.819, 5.497], [0.419, 5.946, 9.705], [0.11, 9.061, 12.234], [7.968, 6.648, 6.511], [4.938, 3.126, 15.162], [10.433, 0.871, 7.707], [6.603, 4.826, 8.504], [5.519, 4.449, 12.732], [10.237, 1.318, 6.152], [6.922, 1.231, 12.133], [7.701, 1.456, 14.665], [0.032, 2.556, 12.066], [2.588, 4.026, 12.182], [8.426, 7.992, 5.656], [2.006, 1.711, 9.384], [7.693, 2.193, 13.254], [3.906, 7.888, 8.062], [2.238, 5.495, 12.637], [9.047, 0.356, 5.528], [1.273, 0.52, 8.538], [5.052, 3.951, 6.682], [8.095, 9.594, 6.03], [8.754, 8.41, 8.594], [6.848, 2.67, 10.0], [5.168, 9.191, 10.585], [3.351, 2.389, 9.966], [2.573, 0.771, 5.998], [4.541, 2.48, 7.133], [5.128, 10.182, 6.163], [1.555, 6.777, 16.301], [2.049, 1.417, 16.255], [7.7, 7.849, 11.251], [5.471, 5.717, 13.684], [6.888, 4.318, 10.008], [6.22, 7.909, 10.734], [6.117, 1.4, 10.725], [4.468, 1.712, 11.038], [1.524, 2.867, 12.678], [2.347, 10.496, 7.434], [6.048, -0.029, 9.936], [4.578, 6.407, 7.913], [9.881, 4.671, 9.879], [-0.018, 3.748, 11.002], [5.82, 4.798, 11.137], [9.225, 2.678, 12.999], [7.896, 7.128, 8.081], [5.435, 1.147, 6.844], [3.135, 2.264, 6.337], [9.962, 4.317, 7.125], [4.71, 9.63, 12.01], [4.354, 2.448, 8.739], [2.32, 7.533, 7.823], [6.473, 6.124, 6.154], [8.878, 5.3, 6.401], [1.109, 0.936, 5.317], [4.092, 8.582, 9.517], [0.96, 6.769, 8.298], [9.624, 3.639, 8.572], [4.681, 8.892, 7.048], [5.628, 5.337, 7.305], [2.862, 3.79, 10.582], [3.78, 10.468, 5.239], [-0.131, 1.102, 11.405], [2.383, 10.361, 15.918], [0.92, 9.956, 9.739], [4.781, 5.234, 21.732], [6.036, 1.732, 23.313], [-0.662, 5.287, 19.488], [7.119, -0.034, 18.697], [7.504, 5.236, 21.918], [4.782, 1.732, 21.731], [4.744, -0.017, 23.688], [2.013, 6.778, 18.316], [4.742, 6.989, 23.688], [3.797, 5.508, 17.812], [3.731, 3.432, 19.992], [9.201, 5.779, 15.598], [-0.511, 3.484, 23.68], [8.62, 6.984, 22.206], [1.258, 5.205, 19.261], [3.442, 7.944, 14.555], [8.183, 7.995, 15.764], [4.196, 1.672, 19.036], [2.283, 6.466, 14.448], [6.038, 8.731, 23.313], [8.707, -0.314, 19.844], [2.256, 1.735, 21.927], [4.785, 8.729, 21.73], [8.619, 3.484, 22.205], [-0.51, -0.016, 23.68], [6.301, 4.939, 18.844], [7.506, 8.733, 21.919], [6.307, 1.609, 19.516], [5.429, 2.984, 17.573], [3.368, 6.987, 22.218], [3.591, 8.221, 17.704], [7.186, 6.982, 23.736], [1.931, 3.484, 23.74], [3.6, 6.938, 20.032], [4.743, 3.486, 23.688], [-0.253, 6.914, 18.04], [7.184, 3.484, 23.732], [0.781, 8.733, 23.313], [8.723, 3.617, 20.046], [-0.511, 6.984, 23.68], [4.083, 3.604, 12.795], [7.908, 1.647, 17.448], [4.571, 5.161, 19.687], [4.897, 0.126, 14.805], [-0.5, 8.611, 19.437], [-0.468, 5.228, 21.724], [6.206, 8.793, 19.195], [0.782, 5.232, 23.312], [6.038, 5.234, 23.313], [4.983, 0.194, 17.676], [3.534, 0.063, 20.025], [1.436, 8.386, 19.353], [8.619, -0.015, 22.207], [2.254, 8.737, 21.927], [1.93, -0.015, 23.742], [2.255, 5.236, 21.926], [-0.471, 1.732, 21.725], [7.185, -0.017, 23.735], [3.37, -0.015, 22.219], [9.909, 9.345, 17.39], [4.019, 9.207, 15.99], [-0.33, 7.72, 16.154], [4.307, 8.815, 19.499], [3.371, 3.487, 22.216], [2.811, 1.929, 17.586], [5.099, 4.653, 16.592], [5.9, 8.064, 15.729], [-0.469, 8.729, 21.725], [7.502, 1.733, 21.919], [0.783, 1.734, 23.312], [1.928, 6.984, 23.741], [7.378, 3.185, 18.689], [3.578, 3.335, 15.03], [8.8, 4.532, 17.667], [3.231, 4.653, 15.284], [10.077, 9.511, 14.584], [8.431, 5.109, 16.494], [6.808, 3.556, 13.18], [0.081, 8.743, 13.586], [7.223, 9.93, 16.621], [2.772, 2.234, 14.926], [0.524, 7.492, 14.036], [7.051, 8.694, 16.09], [8.936, 6.99, 20.097], [8.1, 7.31, 12.629], [0.483, 1.708, 16.179], [6.005, 1.377, 16.082], [3.825, 0.715, 13.095], [7.259, 6.552, 14.489], [7.048, 5.054, 16.118], [2.172, 0.124, 12.074], [9.331, 0.512, 16.059]]}, "run_times": ["melt and quench of 2 cells with the learned potential PET-MAD, 64 runs (164 atoms): 3,859 to 5,714 s each on 4 vCPUs (AMD EPYC, Intel Xeon).", "r²SCAN relaxation, 127 runs (164 atoms): 118 to 786 s each on 16 vCPUs (AMD EPYC, Intel Xeon).", "HSE06 single point, 4 runs (164 atoms): 453 to 815 s each on 16 vCPUs (AMD EPYC, Intel Xeon)."]}